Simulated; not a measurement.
{"formula": "Ba2SnTe2F2", "space_group": "P-4m2", "property": "spin–orbit splittings at the band edges", "method": {"name": "r²SCAN with spin–orbit coupling", "program": "dft", "known_error": "In our tests on 11 semiconductors with no atom heavier than tellurium, r²SCAN's split-off energies were typically 5% under the measured ones (in Carrier and Wei, arXiv:cond-mat/0403409), while its gaps are usually too narrow, and its spin splittings have had only one test against measurement (Sakano et al., arXiv:1205.3005)."}, "notes": ["The bands, and so the gap, were made self-consistent with spin–orbit coupling, with no atom moved.", "Coordinates of k are in the reciprocal axes of the conventional cell.", "The remaining notes are on the crystal's structure and ground state.", "Without spin–orbit coupling, a narrow gap in r²SCAN+rVV10 of a compound of Sb, Te, Hg or Tl can be too wide as well as too narrow.", "With spin–orbit coupling a gap in r²SCAN+rVV10 is usually too narrow, so it needn't be nearer the real one than the gap without."], "structure": {"cell": {"a": 4.496, "c": 10.56}, "sites": [["Ba", "2g", 0, 0.5, 0.3661], ["Sn", "1a", 0, 0, 0], ["Te", "2g", 0, 0.5, 0.7986], ["F", "1c", 0.5, 0.5, 0.5], ["F", "1d", 0, 0, 0.5]], "relaxed_in": "r²SCAN+rVV10", "starting_structure": "a calculated one from the Open Quantum Materials Database"}, "values": {"r²SCAN_gap_without_the_coupling_eV": 1.24, "r²SCAN_gap_with_the_coupling_eV": 1.02, "valence_top_at": "near k = (0.17, 0.17, 0)", "conduction_bottom_at": "M", "valence_spin_splitting_meV": 260, "conduction_spin_splitting_meV": 0, "conduction_spin_splitting_coefficient_α_eV_Å": 0.08}, "ground_state": {"method": "r²SCAN+rVV10", "program": "dft", "energy_above_hull_meV_per_atom": 84, "magnetic_order": "none"}, "notes_on_the_results": {"notes": ["Without the coupling, neither edge is a threefold level that lies clear of the other bands, so no split-off energy is given.", "Spins at the valence edge: the band's two branches lie 263 meV apart. The edge is a valley away from the k-points at which time reversal makes them meet, so it has no linear coefficient. Of such points the band comes nearest to the edge at Z, 375 meV lower, near which its branches part by 2αk, with α of 0.71 eV Å across [0 0 1] and next to nothing along it.", "Spins at the conduction edge: the band's two branches lie within 1 meV of each other. Near M they part by 2αk, with a linear coefficient α of 0.08 eV Å across [0 0 1] and next to nothing along it. The two branches carry next to no spin."]}, "run_times": {"this_property": ["r²SCAN single point, 2 runs (7 atoms): 8 s (75 k-points) and 12 s (196 k-points) on 4 vCPUs (AMD EPYC).", "r²SCAN single point with band energies, 3 runs (7 atoms, 75 k-points): from 9 s (bands at 12 k-points) to 13 s (bands at 42 k-points) on 4 vCPUs (AMD EPYC), summing to 34 s.", "r²SCAN+SOC single point with band energies (7 atoms, 75 k-points, with a search for the band edges over many further k-points): 24 s on 16 vCPUs (AMD EPYC).", "Together these used 10 vCPU-minutes."]}}